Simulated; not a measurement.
{"formula": "Mg6Ni2Rh", "space_group": "Immm", "property": "relaxed structure and formation energy", "method": {"name": "r²SCAN", "program": "dft", "known_error": "On alloys and other crystals with few anions or none in our tests, it missed measured formation enthalpies by 0.05 eV per atom and volumes by 1.5% on average. Its competing phases and elements may have used any of our builds. Put on one zero, their energies agreed within 0.13 meV per atom in nine of ten, but about one magnetic run in fifty ended in another state."}, "notes": ["A learned potential took the relaxation's first steps, and DFT finished it. No distortion of lower symmetry was looked for, except any that an order of spins or orbitals brings, so the crystal may be unstable against one.", "The hull is built from a list of measured and predicted phases of these elements, in the same method. Most of those were relaxed by a learned potential and then loosely by DFT, which in a few left the potential's cell as it was.", "In our tests the cohesive energies of 22 transition metals missed by 0.4 eV per atom on average, and a compound carries its elements' errors in proportion.", "The states at the Fermi level are averaged over about 0.1 eV.", "A label such as Mg1 counts that element's sites, in the structure's order.", "The formation energy is relative to hcp Mg, ferromagnetic fcc Ni and fcc Rh.", "Our list of phases has no other structure of this formula, so none was compared.", "This is the lowest state found from eight collinear starts."], "values": {"formation_energy_eV_per_atom": -0.186, "energy_above_hull_meV_per_atom": 41, "cohesive_energy_eV_per_atom": 2.97, "band_gap_eV": 0.0, "states_at_fermi_level_per_eV_per_atom": 0.46, "unenhanced_sommerfeld_coefficient_mJ_per_K2_per_mol_of_atoms": 1.07, "density_g_per_cm3": 3.99, "volume_Å3_per_atom": 16.92, "magnetic_order": "none", "dimensions_of_bonding": 3, "is_polar": false, "nearest_neighbours_Å": {"Ni–Ni": 2.27, "Mg–Ni": 2.54, "Mg–Rh": 2.7}, "neighbours": {"Mg1": "3 Ni (1 at 2.54 and 2 at 2.63 Å), 1 Rh at 2.83 Å and 9 Mg at 2.98 to 3.28 Å", "Mg2": "2 Ni at 2.54 and 2.74 Å, 2 Rh at 2.70 and 2.75 Å and 9 Mg at 2.98 to 3.20 Å", "Mg3": "3 Ni (2 at 2.67 and 1 at 2.71 Å), 2 Rh at 2.76 and 3.22 Å and 9 Mg at 2.99 to 3.28 Å", "Ni1": "1 Ni at 2.40 Å, 8 Mg (2 at 2.54, 4 at 2.63 and 2 at 2.71 Å) and 1 Rh at 2.90 Å", "Ni2": "1 Ni at 2.27 Å and 8 Mg (2 at 2.54, 4 at 2.67 and 2 at 2.74 Å)", "Rh1": "8 Mg (4 at 2.70 and 4 at 2.76 Å) and 2 Ni at 2.90 Å", "Rh2": "12 Mg (4 at 2.75, 4 at 2.83 and 4 at 3.22 Å) [icosahedron]"}, "lowest_mixture_of_other_formulas": [{"formula": "Mg44Rh7", "space_group": "F-43m", "share_of_atoms": 0.567, "formation_energy_eV_per_atom": -0.228, "structure_is_from": "the Materials Project"}, {"formula": "MgNi2", "space_group": "P6_3/mmc", "share_of_atoms": 0.333, "formation_energy_eV_per_atom": -0.167, "structure_is_from": "the Materials Project"}, {"formula": "Mg2Rh", "space_group": "I4/mmm", "share_of_atoms": 0.1, "formation_energy_eV_per_atom": -0.429, "structure_is_from": "the Materials Project"}], "energy_above_that_mixture_meV_per_atom": 41}, "structure": {"cell": {"a": 8.205, "b": 8.411, "c": 8.827}, "sites": [["Mg", "8l", 0, 0.2144, 0.1689], ["Mg", "8m", 0.3053, 0, 0.2464], ["Mg", "8n", 0.3176, 0.2751, 0], ["Ni", "4e", 0.146, 0, 0], ["Ni", "4i", 0, 0, 0.3713], ["Rh", "2b", 0, 0.5, 0.5], ["Rh", "2d", 0.5, 0, 0.5]], "relaxed_in": "r²SCAN", "before_relaxation": {"source": "a calculated one from the Alexandria database", "space_group": "Immm", "cell": {"a": 8.24, "b": 8.48, "c": 8.934}, "sites": [["Mg", "8l", 0, 0.2134, 0.1673], ["Mg", "8m", 0.3061, 0, 0.2473], ["Mg", "8n", 0.3179, 0.2762, 0], ["Ni", "4e", 0.1492, 0, 0], ["Ni", "4i", 0, 0, 0.3705], ["Rh", "2b", 0, 0.5, 0.5], ["Rh", "2d", 0.5, 0, 0.5]]}}, "run_times": {"relaxation_and_ground_state": ["The learned potential PET-OMat, first guess at the structure, which DFT may not use (18 atoms): 9 s on 4 vCPUs (AMD EPYC).", "r²SCAN single point, 3 runs (18 atoms): from 16 s (128 k-points, light settings) to 31 s (3×3×3 k-mesh, spin-polarised) on 4 vCPUs (Intel Xeon), summing to 71 s.", "r²SCAN single point, 13 runs: from 7 s (18 atoms, 108 k-points, spin-polarised, light settings) to 50 s (36 atoms, 64 k-points, spin-polarised, light settings) on 16 vCPUs, summing to 4.6 min.", "r²SCAN relaxation, 2 runs (18 atoms, 5 steps): 11 s (5×5×5 k-mesh) and 53 s (288 k-points) on 16 vCPUs.", "r²SCAN single point with band energies (18 atoms, 192 k-points, bands at 153 k-points): 19 s on 16 vCPUs (AMD EPYC).", "Together these used 1.7 vCPU-hours."]}}